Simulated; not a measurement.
{"formula": "Ca4TaN4", "space_group": "P-1", "property": "lattice thermal conductivity", "of": {"temperature_K": 300}, "method": {"name": "the phonons' Boltzmann equation with three-phonon, four-phonon and isotope scattering but none by electrons or spins, and wave-like tunnelling between branches, on forces from r²SCAN", "program": "The DFT code, phono3py 4.13 and FourPhonon 1.3, with our own scripts for the force constants", "known_error": "In our test of r²SCAN near 300 K on 44 crystals that are bonded in three dimensions, it lay typically 13% above single crystals' measured values and 50% above polycrystals', and one in ten was off by a factor of 2. None of those was a metal or a magnet, or held hydrogen."}, "notes": ["The crystal is taken as perfectly ordered, and any mixing of its elements on one kind of site, as in a solid solution, would usually lower the conductivity, and greatly if their masses differ widely.", "The conductivity is a mean over directions, for the perfect lattice as it is at 0 K, whether or not that survives to this temperature.", "The force constants were fitted to the forces in 142 randomly displaced supercells, without the long-range forces of Born charges, for which the crystal's gap in r²SCAN is too narrow.", "The forces are those of the ferromagnetic state that was calculated, at 0 K. Heat that the spins carry is left out, and so is their scattering of phonons. That scattering would lower the lattice's part, above all where the spins are disordered. In our test at 300 K, MnF₂, MnO and MnTe, and NiO and Fe₂O₃ with a U, came out at 0.7 to 1.4 times their measured conductivities, but Cr₂O₃ at 3.4 times.", "The strongest bonds set the cubic forces' share, which says little of a loosely held atom.", "The carriers' medians are weighted by the heat that each mode carries, and that of the free path needn't be the product of the other two. These medians follow whichever modes still carry the heat, so more scattering can raise them.", "Branches are counted from the lowest at each wavevector.", "The phonons' mesh has 405 wavevectors, and a listed mode's share of the heat is that of all its equivalent wavevectors together. The modes nearest Γ also stand for the longer waves that the mesh misses, so their shares, and those of the lowest frequencies, depend on the mesh.", "Tunnelling between branches is in the conductivity, and is left out of the shares of the heat and of the medians.", "As calculated, the crystal has no gap, or one of under 0.1 eV. Heat that electrons carry, which is most of a good metal's, is left out, and so is their scattering of phonons.", "An element's sites are numbered in the order in which the structure lists them.", "The heat capacity and the diffusivity too are the vibrations' alone.", "Wavevectors q are in the reciprocal axes of the conventional cell.", "The values leave out spin–orbit coupling.", "The remaining notes are on the crystal's structure and ground state.", "r²SCAN can choose the wrong magnetic order, or give one to a crystal that really has none."], "caution": "The crystal's structure or ground state is in some doubt; see the notes after the results.", "structure": {"cell": {"a": 6.036, "b": 6.044, "c": 9.164, "alpha": 72.17, "beta": 82.17, "gamma": 69.2}, "sites": [["Ca", "2i", 0.2401, 0.4537, 0.1017], ["Ca", "2i", 0.2565, 0.8832, 0.3044], ["Ca", "2i", 0.2377, 0.2637, 0.5125], ["Ca", "2i", 0.2554, 0.0336, 0.9198], ["Ta", "2i", 0.2809, 0.6512, 0.7386], ["N", "2i", 0.0256, 0.7872, 0.8766], ["N", "2i", 0.166, 0.6602, 0.5489], ["N", "2i", 0.4728, 0.3278, 0.8709], ["N", "2i", 0.4817, 0.8631, 0.7017]], "relaxed_in": "r²SCAN", "starting_structure": "a calculated one from the Open Quantum Materials Database"}, "values": {"conductivity_W_per_m_K": 4.9, "conductivity_by_axis_W_per_m_K": {"a": 5.1, "b": 4.9, "c": 4.6}, "principal_conductivities_W_per_m_K": [4.5, 4.8, 5.4], "isotopically_pure_conductivity_W_per_m_K": 4.9, "conductivity_in_100_nm_grains_W_per_m_K": 3.3, "conductivity_by_axis_within_one_100_nm_grain_W_per_m_K": {"a": 3.4, "b": 3.2, "c": 3.0}, "frequency_below_which_heat_is_carried_in_100_nm_grains_cm-1": {"50%": 72, "90%": 201}, "percent_of_heat_by_the_lowest_three_branches_in_100_nm_grains": 66, "lattice_thermal_diffusivity_mm2_per_s": 2.4, "isochoric_heat_capacity_MJ_per_m3_K": 2.05, "heat_carriers": {"median_free_path_nm": 39, "median_speed_km_per_s": 3.4, "median_lifetime_ps": 12, "percent_of_heat_capacity_that_carries_half_the_heat": 0.67}, "frequency_below_which_heat_is_carried_cm-1": {"50%": 56, "90%": 162}, "percent_of_heat_by_frequency_cm-1": {"0 to 25": 8, "25 to 50": 37, "50 to 75": 23, "75 to 100": 13, "100 to 125": 5, "125 to 150": 2, "150 to 175": 2, "175 to 200": 2, "200 to 225": 2, "over 225": 5}, "percent_of_heat_by_branch": {"1": 21, "2": 33, "3": 23, "4": 5, "5": 3, "6": 1, "7 to 54": 14}, "modes_that_carry_the_most_heat": [{"branch": 3, "at": "q = (1/9, 0, 0)", "equivalent_wavevectors": 2, "frequency_cm-1": 41, "speed_km_per_s": 6.0, "lifetime_ps": 29, "percent_of_heat": 2.7}, {"branch": 2, "at": "q = (0, 1/9, 0)", "equivalent_wavevectors": 2, "frequency_cm-1": 23, "speed_km_per_s": 3.8, "lifetime_ps": 66, "percent_of_heat": 2.4}, {"branch": 2, "at": "q = (0, 0, 1/5)", "equivalent_wavevectors": 2, "frequency_cm-1": 27, "speed_km_per_s": 3.6, "lifetime_ps": 58, "percent_of_heat": 2.3}, {"branch": 3, "at": "q = (0, 0, 1/5)", "equivalent_wavevectors": 2, "frequency_cm-1": 48, "speed_km_per_s": 6.0, "lifetime_ps": 20, "percent_of_heat": 2.3}, {"branch": 2, "at": "q = (1/9, 1/9, 0)", "equivalent_wavevectors": 2, "frequency_cm-1": 28, "speed_km_per_s": 3.9, "lifetime_ps": 57, "percent_of_heat": 2.2}, {"branch": 3, "at": "q = (0, 1/9, 0)", "equivalent_wavevectors": 2, "frequency_cm-1": 39, "speed_km_per_s": 5.6, "lifetime_ps": 25, "percent_of_heat": 2.0}, {"branch": 2, "at": "q = (0, 1/9, 1/5)", "equivalent_wavevectors": 2, "frequency_cm-1": 31, "speed_km_per_s": 3.5, "lifetime_ps": 56, "percent_of_heat": 1.9}, {"branch": 1, "at": "q = (1/9, 1/9, 0)", "equivalent_wavevectors": 2, "frequency_cm-1": 27, "speed_km_per_s": 3.7, "lifetime_ps": 53, "percent_of_heat": 1.9}], "heat_capacity_weighted_anharmonic_linewidth_percent_of_frequency": 2.0, "cubic_forces_at_classical_thermal_displacements_percent_of_harmonic": 15, "four_phonon_percent_of_heat_carrying_phonons_scattering": 4, "tunnelling_percent_of_conductivity": 7}, "ground_state": {"method": "r²SCAN", "program": "dft", "energy_above_hull_meV_per_atom": 0, "magnetic_order": "ferromagnetic", "kind_of_order_is_decided_in_this_method": false}, "notes_on_the_results": {"notes": ["The direction of the lowest principal value lies 13° from the normal to a and b.", "The conductivity would be 4% higher without four-phonon scattering, and 1% lower in the relaxation-time approximation.", "Our own correction for the longest sound waves, which phono3py's mesh samples poorly, gives 15% of the conductivity.", "The grains' walls are taken to scatter every phonon. The conductivity in grains includes 0.35 W/(m K) of tunnelling, which was calculated again with the walls' scattering added to the modes' widths. The values by axis within one grain include tunnelling.", "Tunnelling isn't calculated again for the mean values without four-phonon scattering and with one isotope of each element, but is held at 0.35 W/(m K).", "By the fitted force constants, the lowest optical mode at Γ is 89 cm⁻¹, with 47% of its kinetic energy on Ta, 42% on Ca (24% on Ca2) and 11% on N; and the lowest mode of the waves that double the cell, at q = (0, 0, 1/2), is 20 cm⁻¹, with 56% of its kinetic energy on Ca (19% on Ca2 and 17% on Ca4), 32% on Ta and 12% on N. Under 40 cm⁻¹ the fit can be off by tens of cm⁻¹, and can hide a weak instability. A mode can be low because its atoms are heavy, so these shares needn't show which atom is held most loosely.", "A separate calculation of its harmonic spectrum, by frozen waves, found no imaginary mode at its own wavevectors.", "The remaining notes are on the crystal's structure and ground state.", "The magnetic order is undecided, since a rougher run with opposed spins, which are slight within the atomic spheres, ended near or below parallel spins and wasn't followed up.", "In r²SCAN, a gap as narrow as this crystal's is often half the real one, or less."]}, "run_times": {"this_property": ["Drawing of randomly displaced supercells: 3 s on 4 vCPUs (AMD EPYC).", "r²SCAN single point, 146 runs (spin-polarised): from 32 s (54 atoms, 16 k-points) to 8.5 min (90 atoms, 48 k-points) on 16 vCPUs, summing to 3.7 h.", "phono3py and FourPhonon, phonon Boltzmann transport with three-phonon scattering and randomly sampled four-phonon processes, after a fit of force constants to given forces (18 atoms, 405 three-phonon q-points): 15 min on 16 vCPUs (AMD EPYC).", "Together these used 63 vCPU-hours."]}}